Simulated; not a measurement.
{"material": "Mo₂B on CdTe(001)", "family": "metallic compounds on III–V and II–VI semiconductors", "design": {"semiconductor": "CdTe", "face": "(001)", "contact": "Mo2B"}, "name": "Mo₂B on CdTe(001)", "semiconductor": "CdTe", "semiconductor_face": "(001)", "contact": "Mo2B", "contact_structure": "relaxed from COD 1511240", "contact_space_group": "I4/mcm", "spin": "none, so any magnetic order is left out", "terminating_element": null, "segregated_element": null, "method": "Periodic cells of alternating semiconductor and contact, each with two interfaces and its own orientation of the contact, which takes the strain. The learned potential PET-MAD chose each cell's endings and arrangement. Our DFT code then relaxed all but the semiconductor's middle in r²SCAN (PAW, 480 eV). A barrier joins r²SCAN's Fermi level to the bulk's HSE06 band edges through the electrostatic potential in that middle, with spin–orbit coupling in the valence edge. It and the interface energy are means of the cell's two interfaces. The interface energy is against the bulk semiconductor and the strained contact, whose strain energy is the learned potential's, at the chemical potentials given, which are in the middle of any range that is left free, and against the pure element for any added atoms. That with no reservoir has each cell at the potentials that favour it least, of those that the two crystals allow. A relaxation has settled once its forces are under 0.12 eV/Å and the next step promises under 0.03 eV, or once they are under 0.35 eV/Å and two steps have gained under 0.03 eV.", "check_against_measurements": {"summary": "This method failed its comparison with measurements on such contacts. Against 47 published barriers of cleanly laid contacts on III–V crystals, nearly all pure metals and two on an antimony-covered face, it was 0.30 eV off (root mean square), and 0.19 eV too low on average. The difference between two contacts on one crystal was 0.22 eV off, which is worse than the 0.17 eV of predicting none, though the difference between two semiconductors under one metal did beat that. These compounds, the ordered alloys and interface energies are unchecked. So these values are this method's, and aren't known to be a real contact's.", "properties": {}}, "notes": ["with one cell, the barrier is that of the arrangement found, and another search could give a different one", "every interface is clean and at 0 K; the search lets the outer 3 to 4 Å of each crystal mix, which for a reactive metal can take up most or all of the contact, as that may be only 11 Å thick", "the search is short and can miss the lowest arrangement, and the barriers have no image lowering or band bending", "the k-mesh is shifted to leave out the zone's centre, so states at a band's very edge aren't sampled; a negative barrier means that the Fermi level lies in the band, and its size is rough", "VASP supplied the band edges' small steps from the k-mesh to the true extrema, and the spin–orbit shift", "the comparison with measurements above has no II–VI crystal; in a separate one, electron barriers on ZnS, ZnTe and CdTe were nearly 0.4 eV too low"], "caution": "Some of these results are doubtful; see the notes after them.", "electron_barrier_eV": 0.12, "hole_barrier_eV": 1.13, "hse06_band_gap_eV": 1.24, "interface_energy_J_per_m2": 1.58, "interface_energy_with_no_reservoir_J_per_m2": 2.15, "values_are": "means over the cells", "cells_without_a_result": 0, "barrier_standard_error_eV": 0.15, "barrier_standard_error_is": "from the difference between a cell's two interfaces", "chemical_potentials_against_the_elements_eV": {"Cd": -0.57, "Te": -0.57, "Mo": -0.25, "B": -0.49}, "cells": [{"contact_face": "(001)", "contact_strains_percent": [-6.3, -6.3], "area_angstrom2": 107.6, "formula": "B40Cd35Mo95Te42", "electron_barrier_eV": 0.12, "hole_barrier_eV": 1.13, "interface_energy_J_per_m2": 1.58, "rough_electron_barriers_at_the_semiconductors_upper_and_lower_faces_from_the_field_in_its_middle_eV": [-0.04, 0.27], "k_mesh": [4, 4, 1], "largest_force_eV_per_angstrom": 0.106, "relaxation_settled": true, "thickest_mixed_layer_angstrom": 0.0, "contact_atoms": 135, "contact_atoms_over_3.6_angstrom_from_the_semiconductors": 91, "structure_from_the_learned_potential": {"lattice_angstrom": [[4.639, 9.278, 0.0], [-9.278, 4.639, 0.0], [-0.748, 1.898, 39.806]], "species": ["Mo", "Mo", "Mo", "Mo", "Mo", "Mo", "Mo", "Mo", "Mo", "Mo", "Mo", "Mo", "Mo", "Mo", "Mo", "Mo", "B", "B", "B", "B", "B", "B", "B", "B", "Mo", "Mo", "Mo", "Mo", "Mo", "Mo", "Mo", "Mo", "Mo", "Mo", "Mo", "Mo", "Mo", "Mo", "Mo", "Mo", "Te", "Te", "Te", "Te", "Te", "Te", "Cd", "Cd", "Cd", "Cd", "Cd", "Te", "Te", "Te", "Te", "Te", "Cd", "Cd", "Cd", "Cd", "Cd", "Te", "Te", "Te", "Te", "Te", "Cd", "Cd", "Cd", "Cd", "Cd", "Te", "Te", "Te", "Te", "Te", "Cd", "Cd", "Cd", "Cd", "Cd", "Te", "Te", "Te", "Te", "Te", "Cd", "Cd", "Cd", "Cd", "Cd", "Te", "Te", "Te", "Te", "Te", "Cd", "Cd", "Cd", "Cd", "Cd", "Te", "Te", "Te", "Te", "Te", "Cd", "Cd", "Cd", "Cd", "Cd", "Te", "Te", "Te", "Te", "Te", "Te", "Mo", "Mo", "Mo", "Mo", "Mo", "Mo", "Mo", "Mo", "Mo", "Mo", "Mo", "Mo", "Mo", "Mo", "Mo", "B", "B", "B", "B", "B", "B", "B", "B", "Mo", "Mo", "Mo", "Mo", "Mo", "Mo", "Mo", "Mo", "Mo", "Mo", "Mo", "Mo", "Mo", "Mo", "Mo", "Mo", "B", "B", "B", "B", "B", "B", "B", "B", "Mo", "Mo", "Mo", "Mo", "Mo", "Mo", "Mo", "Mo", "Mo", "Mo", "Mo", "Mo", "Mo", "Mo", "Mo", "Mo", "B", "B", "B", "B", "B", "B", "B", "B", "Mo", "Mo", "Mo", "Mo", "Mo", "Mo", "Mo", "Mo", "Mo", "Mo", "Mo", "Mo", "Mo", "Mo", "Mo", "Mo", "B", "B", "B", "B", "B", "B", "B", "B"], "cartesian_positions_angstrom": [[0.294, 9.265, -16.342], [0.616, 4.215, -16.344], [-2.438, 1.988, -16.345], [-1.706, 11.173, -16.343], [-4.44, 3.895, -16.345], [-6.663, 6.948, -16.339], [2.522, 6.212, -16.341], [-4.759, 8.947, -16.341], [-2.025, 4.639, -16.321], [-4.341, 11.598, -16.318], [2.947, 8.852, -16.319], [-4.014, 6.532, -16.319], [0.199, 1.564, -16.32], [-2.12, 8.522, -16.317], [-0.128, 6.629, -16.317], [-7.086, 4.311, -16.319], [0.244, 11.218, -15.166], [-6.713, 8.902, -15.153], [-0.918, 3.107, -15.012], [-3.229, 10.058, -15.011], [-2.07, 6.583, -15.085], [1.407, 7.741, -15.007], [-5.547, 5.42, -15.003], [-4.388, 13.535, -15.076], [1.033, 3.171, -13.878], [1.325, 9.695, -13.867], [-2.871, 3.022, -13.867], [-5.172, 9.978, -13.865], [-1.281, 10.134, -13.868], [1.483, 5.794, -13.862], [-5.63, 7.384, -13.86], [-5.474, 3.465, -13.862], [-0.852, 1.189, -13.832], [-0.975, 5.026, -13.828], [3.322, 7.798, -13.827], [-7.466, 5.355, -13.829], [-3.623, 5.49, -13.825], [-0.508, 7.669, -13.817], [-3.295, 11.967, -13.816], [-3.16, 8.139, -13.814], [-4.398, 13.556, -11.812], [-0.952, 3.108, -11.818], [-5.549, 5.407, -11.81], [1.421, 7.777, -11.802], [-2.069, 6.569, -11.766], [-3.224, 10.046, -11.782], [-6.626, 8.854, -11.473], [0.214, 11.183, -11.439], [1.072, 4.979, -9.445], [-4.672, 13.872, -8.824], [-4.678, 4.819, -8.852], [0.001, 11.425, -8.502], [-4.599, 7.404, -8.232], [-4.715, 11.264, -8.239], [0.021, 2.512, -8.023], [0.009, 7.222, -8.209], [2.261, 6.955, -6.546], [-2.404, 2.307, -6.534], [-2.262, 6.946, -6.583], [-2.436, 11.562, -6.58], [-6.818, 6.971, -6.501], [2.32, 9.278, -4.92], [-2.32, 4.639, -4.92], [-2.32, 9.278, -4.92], [-6.959, 4.639, -4.92], [-6.959, 9.278, -4.92], [-4.639, 9.278, -3.28], [0.0, 0.0, -3.28], [0.0, 4.639, -3.28], [0.0, 9.278, -3.28], [-4.639, 4.639, -3.28], [-4.639, 11.598, -1.64], [0.0, 2.32, -1.64], [0.0, 6.959, -1.64], [0.0, 11.598, -1.64], [-4.639, 6.959, -1.64], [-2.32, 6.959, 0.0], [-2.32, 11.598, 0.0], [-6.959, 6.959, 0.0], [2.32, 6.959, 0.0], [-2.32, 2.32, 0.0], [-2.32, 9.278, 1.64], [-6.959, 4.639, 1.64], [-6.959, 9.278, 1.64], [2.32, 9.278, 1.64], [-2.32, 4.639, 1.64], [0.0, 4.639, 3.28], [0.0, 9.278, 3.28], [-4.639, 4.639, 3.28], [-4.639, 9.278, 3.28], [0.0, 0.0, 3.28], [0.0, 6.959, 4.92], [0.0, 11.598, 4.92], [-4.639, 6.959, 4.92], [-4.639, 11.598, 4.92], [0.0, 2.32, 4.92], [-6.958, 7.211, 6.437], [2.281, 7.134, 6.615], [-2.296, 2.023, 6.606], [-2.276, 7.124, 6.553], [-2.329, 11.291, 6.497], [-2.037, 9.245, 8.431], [2.041, 4.731, 8.121], [-7.146, 4.67, 7.836], [-1.874, 4.616, 8.114], [2.226, 9.252, 8.484], [-4.528, 4.44, 8.456], [-4.687, 9.408, 9.022], [-1.084, 4.617, 10.835], [-7.569, 4.949, 10.535], [0.551, 9.491, 10.93], [-3.975, 11.582, 11.309], [-0.723, 1.645, 11.355], [-6.162, 7.495, 11.326], [1.64, 6.336, 11.39], [-4.858, 3.641, 11.354], [-2.706, 6.848, 11.949], [-7.811, 6.183, 13.287], [-7.394, 8.922, 13.364], [-4.594, 8.434, 13.47], [-5.587, 10.85, 13.407], [-0.342, 11.076, 13.376], [-5.051, 5.801, 13.359], [-0.349, 5.997, 13.414], [1.636, 8.186, 13.41], [-5.124, 13.495, 13.349], [-3.067, 4.112, 13.441], [-7.005, 3.783, 13.251], [-0.518, 3.442, 13.486], [-2.439, 1.502, 13.502], [-1.023, 8.486, 13.547], [-2.81, 10.365, 13.492], [-6.27, 7.329, 14.538], [1.719, 6.2, 14.494], [-5.101, 3.82, 14.463], [-3.956, 11.972, 14.551], [-0.454, 1.481, 14.542], [0.63, 9.628, 14.768], [-2.834, 8.51, 14.752], [-1.639, 4.968, 14.887], [-6.357, 9.262, 15.857], [-6.23, 5.385, 15.813], [-8.207, 7.25, 15.857], [-5.934, 11.902, 15.852], [-8.657, 4.598, 15.84], [-2.034, 12.032, 15.842], [-4.023, 2.328, 15.888], [0.688, 7.672, 15.908], [0.326, 5.034, 15.915], [-4.364, 7.371, 15.908], [-1.728, 6.954, 15.916], [2.625, 9.668, 15.897], [-3.955, 10.06, 15.912], [-3.624, 4.946, 15.918], [-1.593, 2.998, 15.923], [-1.299, 9.628, 15.953], [-2.839, 8.495, 17.238], [1.836, 6.16, 17.234], [-5.157, 3.842, 17.224], [-0.465, 1.498, 17.216], [-1.652, 4.979, 17.018], [-6.304, 7.315, 17.081], [0.673, 9.642, 17.044], [-3.98, 11.977, 17.08], [-0.54, 3.474, 18.417], [-5.186, 5.795, 18.414], [1.774, 8.119, 18.417], [-2.861, 10.446, 18.429], [-7.816, 6.199, 18.414], [-3.173, 3.88, 18.42], [-5.5, 10.845, 18.421], [-0.86, 8.52, 18.422], [-7.415, 8.837, 18.417], [-2.78, 6.511, 18.419], [-5.094, 13.479, 18.417], [-0.451, 11.16, 18.416], [-0.147, 6.106, 18.413], [-4.783, 8.444, 18.425], [-2.454, 1.472, 18.421], [-7.092, 3.798, 18.411], [-1.659, 4.996, 19.771], [-6.298, 7.317, 19.773], [0.66, 9.638, 19.772], [-3.978, 11.961, 19.776], [-0.498, 1.519, 19.586], [-5.134, 3.839, 19.581], [1.814, 6.16, 19.577], [-2.819, 8.477, 19.576], [-8.664, 4.638, 20.94], [-4.021, 2.319, 20.942], [-6.343, 9.28, 20.939], [-1.705, 6.958, 20.942], [-2.017, 12.002, 20.938], [2.62, 9.682, 20.944], [-4.338, 7.365, 20.94], [0.302, 5.041, 20.941], [-6.255, 5.358, 20.94], [-1.616, 3.039, 20.944], [-3.935, 9.999, 20.944], [0.701, 7.677, 20.94], [-8.256, 7.274, 20.941], [-3.619, 4.958, 20.942], [-5.94, 11.915, 20.94], [-1.3, 9.595, 20.944], [-0.498, 1.52, 22.292], [-5.138, 3.839, 22.303], [1.82, 6.158, 22.3], [-2.818, 8.479, 22.292], [-3.979, 11.957, 22.134], [0.66, 9.637, 22.133], [-6.298, 7.32, 22.131], [-1.659, 4.999, 22.132]]}, "structure_relaxed_in_r2scan": {"lattice_angstrom": [[4.639, 9.278, 0.0], [-9.278, 4.639, 0.0], [-0.71, 1.857, 40.079]], "species": ["Mo", "Mo", "Mo", "Mo", "Mo", "Mo", "Mo", "Mo", "Mo", "Mo", "Mo", "Mo", "Mo", "Mo", "Mo", "Mo", "B", "B", "B", "B", "B", "B", "B", "B", "Mo", "Mo", "Mo", "Mo", "Mo", "Mo", "Mo", "Mo", "Mo", "Mo", "Mo", "Mo", "Mo", "Mo", "Mo", "Mo", "Te", "Te", "Te", "Te", "Te", "Te", "Cd", "Cd", "Cd", "Cd", "Cd", "Te", "Te", "Te", "Te", "Te", "Cd", "Cd", "Cd", "Cd", "Cd", "Te", "Te", "Te", "Te", "Te", "Cd", "Cd", "Cd", "Cd", "Cd", "Te", "Te", "Te", "Te", "Te", "Cd", "Cd", "Cd", "Cd", "Cd", "Te", "Te", "Te", "Te", "Te", "Cd", "Cd", "Cd", "Cd", "Cd", "Te", "Te", "Te", "Te", "Te", "Cd", "Cd", "Cd", "Cd", "Cd", "Te", "Te", "Te", "Te", "Te", "Cd", "Cd", "Cd", "Cd", "Cd", "Te", "Te", "Te", "Te", "Te", "Te", "Mo", "Mo", "Mo", "Mo", "Mo", "Mo", "Mo", "Mo", "Mo", "Mo", "Mo", "Mo", "Mo", "Mo", "Mo", "B", "B", "B", "B", "B", "B", "B", "B", "Mo", "Mo", "Mo", "Mo", "Mo", "Mo", "Mo", "Mo", "Mo", "Mo", "Mo", "Mo", "Mo", "Mo", "Mo", "Mo", "B", "B", "B", "B", "B", "B", "B", "B", "Mo", "Mo", "Mo", "Mo", "Mo", "Mo", "Mo", "Mo", "Mo", "Mo", "Mo", "Mo", "Mo", "Mo", "Mo", "Mo", "B", "B", "B", "B", "B", "B", "B", "B", "Mo", "Mo", "Mo", "Mo", "Mo", "Mo", "Mo", "Mo", "Mo", "Mo", "Mo", "Mo", "Mo", "Mo", "Mo", "Mo", "B", "B", "B", "B", "B", "B", "B", "B"], "cartesian_positions_angstrom": [[0.264, 9.328, -16.451], [0.618, 4.256, -16.46], [-2.488, 2.009, -16.455], [-1.695, 11.218, -16.452], [-4.448, 3.898, -16.454], [-6.692, 7.004, -16.454], [2.51, 6.218, -16.451], [-4.803, 8.971, -16.45], [-2.058, 4.686, -16.424], [-4.371, 11.647, -16.425], [2.946, 8.896, -16.421], [-4.022, 6.574, -16.422], [0.192, 1.581, -16.425], [-2.128, 8.54, -16.421], [-0.165, 6.651, -16.425], [-7.12, 4.332, -16.419], [0.229, 11.253, -15.198], [-6.734, 8.932, -15.208], [-0.941, 3.137, -15.158], [-3.25, 10.095, -15.154], [-2.091, 6.614, -15.15], [1.388, 7.776, -15.154], [-5.566, 5.45, -15.142], [-4.406, 13.565, -15.137], [0.987, 3.204, -13.979], [1.313, 9.696, -13.957], [-2.858, 3.067, -13.956], [-5.176, 10.01, -13.965], [-1.331, 10.16, -13.96], [1.463, 5.843, -13.979], [-5.644, 7.401, -13.964], [-5.49, 3.523, -13.95], [-0.89, 1.231, -13.935], [-0.978, 5.045, -13.93], [3.292, 7.81, -13.923], [-7.481, 5.412, -13.928], [-3.659, 5.507, -13.915], [-0.514, 7.72, -13.914], [-3.288, 11.987, -13.909], [-3.193, 8.182, -13.924], [-4.416, 13.588, -11.935], [-0.956, 3.147, -11.898], [-5.577, 5.454, -11.892], [1.404, 7.791, -11.888], [-2.086, 6.608, -11.896], [-3.237, 10.073, -11.872], [-6.644, 8.913, -11.551], [0.201, 11.189, -11.551], [1.144, 4.97, -9.435], [-4.662, 13.869, -8.956], [-4.648, 4.809, -8.927], [0.014, 11.416, -8.573], [-4.593, 7.37, -8.208], [-4.703, 11.283, -8.236], [0.025, 2.496, -8.06], [0.0, 7.207, -8.204], [2.258, 6.964, -6.57], [-2.383, 2.306, -6.569], [-2.261, 6.94, -6.594], [-2.444, 11.571, -6.586], [-6.834, 6.964, -6.522], [2.32, 9.278, -4.92], [-2.32, 4.639, -4.92], [-2.32, 9.278, -4.92], [-6.959, 4.639, -4.92], [-6.959, 9.278, -4.92], [-4.639, 9.278, -3.28], [0.0, 0.0, -3.28], [0.0, 4.639, -3.28], [0.0, 9.278, -3.28], [-4.639, 4.639, -3.28], [-4.639, 11.598, -1.64], [0.0, 2.32, -1.64], [0.0, 6.959, -1.64], [0.0, 11.598, -1.64], [-4.639, 6.959, -1.64], [-2.32, 6.959, 0.0], [-2.32, 11.598, 0.0], [-6.959, 6.959, 0.0], [2.32, 6.959, 0.0], [-2.32, 2.32, 0.0], [-2.32, 9.278, 1.64], [-6.959, 4.639, 1.64], [-6.959, 9.278, 1.64], [2.32, 9.278, 1.64], [-2.32, 4.639, 1.64], [0.0, 4.639, 3.28], [0.0, 9.278, 3.28], [-4.639, 4.639, 3.28], [-4.639, 9.278, 3.28], [0.0, 0.0, 3.28], [0.0, 6.959, 4.92], [0.0, 11.598, 4.92], [-4.639, 6.959, 4.92], [-4.639, 11.598, 4.92], [0.0, 2.32, 4.92], [-6.954, 7.195, 6.445], [2.276, 7.124, 6.633], [-2.299, 2.082, 6.64], [-2.284, 7.115, 6.567], [-2.329, 11.297, 6.51], [-2.048, 9.244, 8.425], [2.052, 4.72, 8.12], [-7.171, 4.661, 7.836], [-1.893, 4.644, 8.149], [2.202, 9.267, 8.473], [-4.554, 4.501, 8.509], [-4.686, 9.425, 9.073], [-1.111, 4.621, 10.918], [-7.503, 4.949, 10.578], [0.637, 9.504, 11.005], [-3.982, 11.623, 11.338], [-0.676, 1.621, 11.369], [-6.118, 7.479, 11.355], [1.672, 6.298, 11.399], [-4.824, 3.669, 11.364], [-2.699, 6.914, 11.992], [-7.788, 6.172, 13.3], [-7.369, 8.912, 13.401], [-4.596, 8.412, 13.52], [-5.568, 10.855, 13.456], [-0.306, 11.09, 13.397], [-5.034, 5.788, 13.391], [-0.288, 6.023, 13.433], [1.668, 8.115, 13.454], [-5.081, 13.489, 13.375], [-3.08, 4.055, 13.494], [-6.978, 3.789, 13.274], [-0.505, 3.431, 13.489], [-2.399, 1.477, 13.536], [-1.009, 8.478, 13.621], [-2.809, 10.322, 13.481], [-6.263, 7.309, 14.572], [1.751, 6.167, 14.596], [-5.1, 3.804, 14.538], [-3.92, 11.956, 14.576], [-0.42, 1.477, 14.608], [0.661, 9.615, 14.74], [-2.818, 8.488, 14.86], [-1.638, 4.983, 14.826], [-6.33, 9.23, 15.892], [-6.221, 5.384, 15.865], [-8.169, 7.242, 15.891], [-5.897, 11.916, 15.891], [-8.626, 4.571, 15.873], [-2.018, 12.015, 15.875], [-3.989, 2.293, 15.93], [0.698, 7.698, 15.963], [0.297, 5.012, 15.946], [-4.379, 7.337, 15.95], [-1.682, 6.913, 15.984], [2.621, 9.658, 15.934], [-3.946, 10.086, 15.948], [-3.58, 4.952, 15.946], [-1.573, 3.02, 15.948], [-1.24, 9.631, 16.008], [-2.82, 8.484, 17.206], [1.851, 6.15, 17.223], [-5.131, 3.836, 17.222], [-0.451, 1.486, 17.215], [-1.639, 4.97, 17.202], [-6.285, 7.301, 17.209], [0.7, 9.638, 17.234], [-3.956, 11.972, 17.206], [-0.5, 3.428, 18.5], [-5.152, 5.751, 18.498], [1.811, 8.07, 18.512], [-2.831, 10.402, 18.502], [-7.825, 6.178, 18.498], [-3.197, 3.853, 18.5], [-5.516, 10.826, 18.5], [-0.885, 8.496, 18.512], [-7.405, 8.869, 18.496], [-2.779, 6.542, 18.509], [-5.081, 13.503, 18.492], [-0.449, 11.188, 18.506], [-0.087, 6.117, 18.494], [-4.731, 8.442, 18.502], [-2.393, 1.48, 18.508], [-7.04, 3.8, 18.493], [-1.638, 4.986, 19.778], [-6.279, 7.31, 19.785], [0.679, 9.63, 19.78], [-3.961, 11.953, 19.785], [-0.473, 1.507, 19.782], [-5.12, 3.833, 19.787], [1.836, 6.149, 19.784], [-2.808, 8.472, 19.782], [-8.632, 4.594, 21.071], [-3.988, 2.27, 21.066], [-6.309, 9.234, 21.064], [-1.676, 6.914, 21.072], [-2.04, 11.979, 21.059], [2.605, 9.662, 21.072], [-4.357, 7.345, 21.069], [0.28, 5.02, 21.06], [-6.251, 5.387, 21.064], [-1.606, 3.064, 21.069], [-3.927, 10.026, 21.075], [0.709, 7.71, 21.064], [-8.203, 7.277, 21.068], [-3.562, 4.959, 21.062], [-5.879, 11.921, 21.067], [-1.249, 9.596, 21.071], [-0.477, 1.512, 22.367], [-5.122, 3.828, 22.339], [1.838, 6.151, 22.341], [-2.804, 8.471, 22.368], [-3.958, 11.95, 22.347], [0.678, 9.63, 22.346], [-6.28, 7.31, 22.343], [-1.644, 4.988, 22.343]]}}], "notes_on_the_results": {"notes": ["in cell 1 the two interfaces together are rich in the semiconductor's anions, as the search could choose among a face's endings and add atoms; a real contact with fewer to draw on could have another barrier", "at electron barriers under 0.12 eV the Fermi level is inside r²SCAN's own conduction band, whose electrons may hold the barrier up", "the search could add or remove atoms at the chemical potentials given, as if from a reservoir, and the interface energy includes what that gained; had the two crystals been their only source, with pure elements left over, the same cells would give 2.15 J/m², or less if those elements reacted in turn", "the calculated gap is 0.2 to 0.4 eV narrower than the measured one"]}, "run_times": ["structure search with the learned potential PET-MAD (212 atoms): 1,215 s on 16 vCPUs (AMD EPYC).", "r²SCAN relaxation in our DFT code (212 atoms): 464 s on 60 vCPUs (AMD EPYC).", "r²SCAN single point in our DFT code (212 atoms): 941 s on 60 vCPUs (AMD EPYC)."]}